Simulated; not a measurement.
{"series": "the step X–H + H in a bond of the channel → bare X + H₂, in a cell of charge +1 (X is the site's own atom), at the dangling bonds in a stack of Al₂O₃ on In-terminated InP(001)", "what_changes": "the site", "about": "These values are gathered from the members' own records, and the series may have further members that aren't given here. A pair of members is compared in the methods that have both. The methods disagree on it if two put it in opposite orders, each by more than any stated margin, and it's otherwise too close to tell if one is within that margin. Signs are counted likewise. A percentage is null where the mean size is within the margin. Agreement between methods doesn't show that they're right.", "quantities": [{"quantity": "the barrier from the start, in eV", "methods_and_checks": ["Plane-wave PAW DFT, with waves that fade out about a cutoff of 510 eV and end at 561, the one k-point (¼, ¼, ¼) and 0.01 eV of Gaussian smearing. A learned potential proposed each route, and r²SCAN and HSE06 each relaxed its ends and its elastic band, unless a member's note says otherwise. The other hybrids are single points on HSE06's path, and the other functionals on r²SCAN's. Each member has its own lowest route, so the partner atoms can differ, as well as what the series changes. A route has a start and an end. Each is this route's own local minimum, with the reactants or the products side by side, and their lowest form can lie well under it. A site alone was relaxed once from the clean stack's structure, with no search for lower forms. Against 10 measured activation energies of H₂'s reaction with dangling bonds and of the H's loss, with zero-point terms, HSE06 was 0.35 eV off on average (16% of their size). That missed our marks, but beat predicting no change between like cases. The others' mean misses were: HISS 0.36 eV (17%), r²SCAN 0.39 eV (18%). At the Si and Ge of a channel, its barriers counted from H₂ in the gas were on average 0.33 eV too low (21%), and its energies to free an H atom 0.48 eV too high (18%). Some of the measured barriers count from H₂ dissolved in the oxide, which could move that first error by 0.1 eV (6%) either way. Those are all in Si, SiGe, SiC or SiO₂, and no other material's, passivant's or step's energy was checked. For Al₂O₃ on In-terminated InP(001), the HSE06 barrier for electrons from the valence edge of InP into amorphous Al₂O₃, as a mean over its interfaces, is 0.16 eV (4%) over the median of 2 laboratories' measurements, which span 0.6 eV. On Al₂O₃ on In-terminated InP(001): The disorder of so small a cell leaves a built-in field of about 0.5 V/nm in the film, in HSE06, which shifts its levels with depth."], "members": [{"member": "a dangling bond on In, backed by two P and one O, at H114, 0.5 Å into the InP from interface 1, the upper cation-terminated (001) face of InP under Al₂O₃", "note": "In HSE06 and r²SCAN H264 starts on P96 alone, and not midway in a bond. In HSE06 and r²SCAN the program warned that an end may lie above its minimum, which would make the barrier from it too low. In r²SCAN the path dips at least 0.06 eV under its start on that side of the top, so the barrier from that dip is higher.", "HSE06": 1.32, "HISS": 1.61, "r²SCAN": 1.16}, {"member": "a dangling bond on In, backed by two P and one O, at H122, 0.4 Å into the InP from interface 2, the lower cation-terminated (001) face of InP under Al₂O₃", "note": "In HSE06 In2 doesn't end bare, but bonded to O121 too. In HSE06 and r²SCAN H264 starts on P9 alone, and not midway in a bond. In r²SCAN another route's start, with the reactants placed otherwise, lies 0.19 eV under this one's, so the barrier from there is that much higher. The two paths differ in whether In2–O249 changes, so some of the functionals' spread may come from that.", "HSE06": 0.7, "HISS": 0.81, "r²SCAN": 0.68}], "agreement": {"margin": 0.05, "all methods": {"on_each_member's_sign": {"agree": 2, "disagree": 0}, "on_each_pair's_order": {"agree": 1, "disagree": 0}}, "HISS against HSE06": {"on_each_member's_sign": {"agree": 2, "disagree": 0}, "on_each_pair's_order": {"agree": 1, "disagree": 0}, "mean_difference": 0.2, "mean_absolute_difference_as_percent_of_the_mean_size": 19.8, "mean_absolute_difference_in_changes_between_members_as_percent_of_their_mean_size": 29.0}, "r²SCAN against HSE06": {"on_each_member's_sign": {"agree": 2, "disagree": 0}, "on_each_pair's_order": {"agree": 1, "disagree": 0}, "mean_difference": -0.09, "mean_absolute_difference_as_percent_of_the_mean_size": 8.9, "mean_absolute_difference_in_changes_between_members_as_percent_of_their_mean_size": 22.6}}}, {"quantity": "the reverse barrier, in eV", "methods_and_checks": ["Plane-wave PAW DFT, with waves that fade out about a cutoff of 510 eV and end at 561, the one k-point (¼, ¼, ¼) and 0.01 eV of Gaussian smearing. A learned potential proposed each route, and r²SCAN and HSE06 each relaxed its ends and its elastic band, unless a member's note says otherwise. The other hybrids are single points on HSE06's path, and the other functionals on r²SCAN's. Each member has its own lowest route, so the partner atoms can differ, as well as what the series changes. A route has a start and an end. Each is this route's own local minimum, with the reactants or the products side by side, and their lowest form can lie well under it. A site alone was relaxed once from the clean stack's structure, with no search for lower forms. Against 10 measured activation energies of H₂'s reaction with dangling bonds and of the H's loss, with zero-point terms, HSE06 was 0.35 eV off on average (16% of their size). That missed our marks, but beat predicting no change between like cases. The others' mean misses were: HISS 0.36 eV (17%), r²SCAN 0.39 eV (18%). At the Si and Ge of a channel, its barriers counted from H₂ in the gas were on average 0.33 eV too low (21%), and its energies to free an H atom 0.48 eV too high (18%). Some of the measured barriers count from H₂ dissolved in the oxide, which could move that first error by 0.1 eV (6%) either way. Those are all in Si, SiGe, SiC or SiO₂, and no other material's, passivant's or step's energy was checked. For Al₂O₃ on In-terminated InP(001), the HSE06 barrier for electrons from the valence edge of InP into amorphous Al₂O₃, as a mean over its interfaces, is 0.16 eV (4%) over the median of 2 laboratories' measurements, which span 0.6 eV. On Al₂O₃ on In-terminated InP(001): The disorder of so small a cell leaves a built-in field of about 0.5 V/nm in the film, in HSE06, which shifts its levels with depth."], "members": [{"member": "a dangling bond on In, backed by two P and one O, at H114, 0.5 Å into the InP from interface 1, the upper cation-terminated (001) face of InP under Al₂O₃", "note": "In HSE06 and r²SCAN H264 starts on P96 alone, and not midway in a bond. In HSE06 and r²SCAN the program warned that an end may lie above its minimum, which would make the barrier from it too low. In r²SCAN the path dips at least 0.06 eV under its start on that side of the top, so the barrier from that dip is higher.", "HSE06": 1.18, "HISS": 1.31, "r²SCAN": 1.1}, {"member": "a dangling bond on In, backed by two P and one O, at H122, 0.4 Å into the InP from interface 2, the lower cation-terminated (001) face of InP under Al₂O₃", "note": "In HSE06 In2 doesn't end bare, but bonded to O121 too. In HSE06 and r²SCAN H264 starts on P9 alone, and not midway in a bond. In r²SCAN another route's start, with the reactants placed otherwise, lies 0.19 eV under this one's, so the barrier from there is that much higher. The two paths differ in whether In2–O249 changes, so some of the functionals' spread may come from that.", "HSE06": 1.49, "HISS": 1.64, "r²SCAN": 1.39}], "agreement": {"margin": 0.05, "all methods": {"on_each_member's_sign": {"agree": 2, "disagree": 0}, "on_each_pair's_order": {"agree": 1, "disagree": 0}}, "HISS against HSE06": {"on_each_member's_sign": {"agree": 2, "disagree": 0}, "on_each_pair's_order": {"agree": 1, "disagree": 0}, "mean_difference": 0.14, "mean_absolute_difference_as_percent_of_the_mean_size": 10.5, "mean_absolute_difference_in_changes_between_members_as_percent_of_their_mean_size": 6.5}, "r²SCAN against HSE06": {"on_each_member's_sign": {"agree": 2, "disagree": 0}, "on_each_pair's_order": {"agree": 1, "disagree": 0}, "mean_difference": -0.09, "mean_absolute_difference_as_percent_of_the_mean_size": 6.7, "mean_absolute_difference_in_changes_between_members_as_percent_of_their_mean_size": 6.5}}}, {"quantity": "the reaction energy, in eV", "methods_and_checks": ["Plane-wave PAW DFT, with waves that fade out about a cutoff of 510 eV and end at 561, the one k-point (¼, ¼, ¼) and 0.01 eV of Gaussian smearing. A learned potential proposed each route, and r²SCAN and HSE06 each relaxed its ends and its elastic band, unless a member's note says otherwise. The other hybrids are single points on HSE06's path, and the other functionals on r²SCAN's. Each member has its own lowest route, so the partner atoms can differ, as well as what the series changes. A route has a start and an end. Each is this route's own local minimum, with the reactants or the products side by side, and their lowest form can lie well under it. A site alone was relaxed once from the clean stack's structure, with no search for lower forms. Against 10 measured activation energies of H₂'s reaction with dangling bonds and of the H's loss, with zero-point terms, HSE06 was 0.35 eV off on average (16% of their size). That missed our marks, but beat predicting no change between like cases. The others' mean misses were: HISS 0.36 eV (17%), r²SCAN 0.39 eV (18%). At the Si and Ge of a channel, its barriers counted from H₂ in the gas were on average 0.33 eV too low (21%), and its energies to free an H atom 0.48 eV too high (18%). Some of the measured barriers count from H₂ dissolved in the oxide, which could move that first error by 0.1 eV (6%) either way. Those are all in Si, SiGe, SiC or SiO₂, and no other material's, passivant's or step's energy was checked. For Al₂O₃ on In-terminated InP(001), the HSE06 barrier for electrons from the valence edge of InP into amorphous Al₂O₃, as a mean over its interfaces, is 0.16 eV (4%) over the median of 2 laboratories' measurements, which span 0.6 eV. On Al₂O₃ on In-terminated InP(001): The disorder of so small a cell leaves a built-in field of about 0.5 V/nm in the film, in HSE06, which shifts its levels with depth."], "members": [{"member": "a dangling bond on In, backed by two P and one O, at H114, 0.5 Å into the InP from interface 1, the upper cation-terminated (001) face of InP under Al₂O₃", "note": "In HSE06 and r²SCAN H264 starts on P96 alone, and not midway in a bond. In HSE06 and r²SCAN the program warned that an end may lie above its minimum, which would make the barrier from it too low. In r²SCAN the path dips at least 0.06 eV under its start on that side of the top, so the barrier from that dip is higher.", "HSE06": 0.14, "HISS": 0.3, "r²SCAN": 0.06}, {"member": "a dangling bond on In, backed by two P and one O, at H122, 0.4 Å into the InP from interface 2, the lower cation-terminated (001) face of InP under Al₂O₃", "note": "In HSE06 In2 doesn't end bare, but bonded to O121 too. In HSE06 and r²SCAN H264 starts on P9 alone, and not midway in a bond. In r²SCAN another route's start, with the reactants placed otherwise, lies 0.19 eV under this one's, so the barrier from there is that much higher. The two paths differ in whether In2–O249 changes, so some of the functionals' spread may come from that.", "HSE06": -0.78, "HISS": -0.83, "r²SCAN": -0.71}], "agreement": {"margin": 0.05, "all methods": {"on_each_member's_sign": {"agree": 2, "disagree": 0}, "on_each_pair's_order": {"agree": 1, "disagree": 0}}, "HISS against HSE06": {"on_each_member's_sign": {"agree": 2, "disagree": 0}, "on_each_pair's_order": {"agree": 1, "disagree": 0}, "mean_difference": 0.055, "mean_absolute_difference_as_percent_of_the_mean_size": 22.8, "mean_absolute_difference_in_changes_between_members_as_percent_of_their_mean_size": 22.8}, "r²SCAN against HSE06": {"on_each_member's_sign": {"agree": 2, "disagree": 0}, "on_each_pair's_order": {"agree": 1, "disagree": 0}, "mean_difference": -0.005, "mean_absolute_difference_as_percent_of_the_mean_size": 16.3, "mean_absolute_difference_in_changes_between_members_as_percent_of_their_mean_size": 16.3}}}]}